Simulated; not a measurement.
{"formula": "ScNi2Si2", "space_group": "I4/mmm", "property": "relaxed structure and formation energy", "method": {"name": "r²SCAN", "program": "dft", "known_error": "On alloys and other crystals with few anions or none in our tests, it missed measured formation enthalpies by 0.05 eV per atom and volumes by 1.5% on average."}, "notes": ["A learned potential took the relaxation's first steps, and DFT finished it. No distortion of lower symmetry was looked for, except any that an order of spins or orbitals brings, so the crystal may be unstable against one.", "The hull is built from a list of measured and predicted phases of these elements, in the same method. Most of those were relaxed by a learned potential and then loosely by DFT, which in a few left the potential's cell as it was.", "In our tests the cohesive energies of 22 transition metals missed by 0.4 eV per atom on average, and a compound carries its elements' errors in proportion.", "The states at the Fermi level are averaged over about 0.1 eV.", "The formation energy is relative to hcp Sc (ferromagnetic in r²SCAN, unlike the real metal; the moments lower it by about 40 meV per atom), ferromagnetic fcc Ni and diamond Si."], "values": {"formation_energy_eV_per_atom": -0.807, "energy_above_hull_meV_per_atom": 0, "cohesive_energy_eV_per_atom": 5.34, "band_gap_eV": 0.0, "states_at_fermi_level_per_eV_per_atom": 0.68, "unenhanced_sommerfeld_coefficient_mJ_per_K2_per_mol_of_atoms": 1.59, "density_g_per_cm3": 5.29, "volume_Å3_per_atom": 13.71, "magnetic_order": "none", "dimensions_of_bonding": 3, "is_polar": false, "nearest_neighbours_Å": {"Ni–Si": 2.26, "Sc–Si": 2.92}, "neighbours": {"Sc": "8 Si at 2.92 Å and 8 Ni at 3.04 Å", "Ni": "4 Si at 2.26 Å, 4 Ni at 2.68 Å and 4 Sc at 3.04 Å [distorted cuboctahedron]", "Si": "4 Ni at 2.26 Å, 1 Si at 2.32 Å and 4 Sc at 2.92 Å"}, "shortest_distances_of_other_pairs_Å": {"Sc–Sc": 3.79}, "lowest_mixture_of_other_formulas": [{"formula": "Sc3Ni4Si4", "space_group": "Immm", "share_of_atoms": 0.44, "formation_energy_eV_per_atom": -0.863, "structure_is_from": "the Materials Project"}, {"formula": "ScNi6Si4", "space_group": "P-6m2", "share_of_atoms": 0.293, "formation_energy_eV_per_atom": -0.673, "structure_is_from": "Alexandria"}, {"formula": "Sc2Ni3Si5", "space_group": "Ibam", "share_of_atoms": 0.267, "formation_energy_eV_per_atom": -0.729, "structure_is_by_analogy": true}], "energy_above_that_mixture_meV_per_atom": -36}, "structure": {"cell": {"a": 3.794, "c": 9.527}, "sites": [["Sc", "2a", 0, 0, 0], ["Ni", "4d", 0, 0.5, 0.25], ["Si", "4e", 0, 0, 0.3782]], "relaxed_in": "r²SCAN", "before_relaxation": {"source": "a calculated one from the Materials Project", "space_group": "I4/mmm", "cell": {"a": 3.805, "c": 9.49}, "sites": [["Sc", "2a", 0, 0, 0], ["Ni", "4d", 0, 0.5, 0.25], ["Si", "4e", 0, 0, 0.3779]]}}, "notes_on_the_results": {"notes": ["Learned potentials relaxed some other structures of this formula and put them higher, and DFT didn't calculate them. The nearest is in space group Pbcm, and is estimated to lie about 80 meV per atom higher.", "The relaxed crystal is itself among the listed phases, one from the Materials Project, and the Materials Project or the COD lists a sample in its space group.", "No lower state came from starting with parallel or opposed spins."]}, "run_times": {"relaxation_and_ground_state": ["r²SCAN single point, 10 runs: from 5 s (5 atoms, 512 k-points, light settings) to 83 s (10 atoms, 256 k-points, spin-polarised, light settings) on 4 vCPUs, summing to 4.1 min.", "r²SCAN single point (10 atoms, 256 k-points, spin-polarised, light settings): 6 s on 16 vCPUs (AMD EPYC).", "r²SCAN relaxation, 2 runs (5 atoms, 576 k-points, spin-polarised, 6 steps): 82 s to 2.7 min each on 4 vCPUs (Intel Xeon).", "r²SCAN single point with band energies (5 atoms, 800 k-points, bands at 284 k-points): 12 s on 4 vCPUs (Intel Xeon 6975P-C).", "Together these used 35 vCPU-minutes."]}}